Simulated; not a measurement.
{"formula": "Sr7CaN3", "space_group": "P3m1", "property": "Bader charges", "method": {"name": "r²SCAN+rVV10, with Bader's analysis of the density", "program": "our DFT code", "known_error": "In our tests on over 100 crystals, our DFT code's and VASP's mean charges of an element differed by 0.01 e in the median, and by about 0.3 e at most, in perchlorates, where our DFT code's match a calculation with all the electrons."}, "notes": ["Sites are numbered by element in the order of the structure's list, and are given only where an element's atoms differ by 0.05 e or more.", "A Bader charge is not an oxidation state: in a salt it's usually smaller, and in an alloy it also counts how the atoms share the space.", "Our own script averages the atoms' charges, and gives any maximum of the density on a bond between two like atoms of a non-metal or metalloid to those atoms."], "caution": "Some of these results are doubtful; see the notes after them.", "structure": {"cell": {"a": 7.711, "c": 6.765}, "sites": [["Sr", "1a", 0, 0, 0], ["Sr", "3d", 0.4893, 0.5107, 0.0107], ["Sr", "3d", 0.8433, 0.1567, 0.5799], ["Ca", "1b", "1/3", "2/3", 0.6117], ["N", "3d", 0.1699, 0.8301, 0.7936]], "relaxed_in": "r²SCAN+rVV10", "starting_structure": "a calculated one from the Alexandria database"}, "values": {"mean_charges_e": null}, "ground_state": {"method": "r²SCAN+rVV10", "program": "our DFT code", "energy_above_hull_meV_per_atom": 40, "magnetic_order": "ferromagnetic", "kind_of_order_is_decided_in_this_method": false}, "notes_on_the_results": {"notes": ["A run for this analysis departs from the ground state's: a moment differs by 0.33 μB. So one of the two isn't converged, or they are in different states. For that reason its figures, which follow, don't count as the crystal's values.", "Bader charges, in e, as each element's mean: Sr +0.96, Ca +1.32 and N −2.05.", "The density has maxima away from the nuclei, whose 1.87 electrons per formula unit belong to no atom.", "Where an element's atoms differ, their charges by site are: Sr1 +1.23, Sr2 +0.94 and Sr3 +0.88.", "The atoms' regions have mean volumes, in Å³, of: Sr 31.3, Ca 18.1 and N 23.4. They leave out 12% of the cell, where the density is under 0.001 electrons per bohr³ or belongs to no atom.", "The remaining notes are on the crystal's structure and ground state.", "The magnetic order is undecided, since no order with opposed spins was tried. DFT often gives a metal weak moments that the real one lacks, so this one's may not be real."]}, "run_times": {"this_property": ["Our DFT code, r²SCAN+rVV10 single point with Bader charges (11 atoms, 384 k-points, spin-polarised): 99 s on 16 vCPUs (AMD EPYC)."]}}